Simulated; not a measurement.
{"material": "Pm-3m Ti₃AlC(100) on I4/m Ti₄O₅(001)", "family": "joints between two conductors", "design": {"substrate": "Ti4O5", "film": "Ti3AlC", "fit": 1}, "method": "One abrupt interface between two stoichiometric slabs in vacuum, at 0 K, with the film strained to the substrate. Each crystal was relaxed beforehand in r²SCAN+rVV10 in VASP. The learned potential PET-MAD ranked its faces and endings, and with D3 chose the arrangement, and but for a ferromagnet set the film's thinning and inner displacements and each slab's far face, which DFT holds as they are. r²SCAN+rVV10 in our DFT code (PAW, 480 eV, dipole correction) relaxed up to 6 Å on each side of the interface, and the same atoms of each slab alone, for up to three pairs of endings. The values are those of the pair with the highest work of separation less what its two cuts cost in the potential.", "check_against_measurements": {"summary": "The works were compared with published values for 30 pairs. The 6 pairs of solid elements, whose values rest on estimated surface energies, were 0.27 J/m² off (root mean square), but the 24 of a metal on a carbide, nitride or boride, mostly measured as liquid drops and then raised by 28% (the median by which the solid metals' calculated surface energies exceed their liquids' measured surface tensions), were 1.3 J/m² too high on average, and their differences hardly beat predicting none (1.15 against 1.26 J/m²). The work functions of 41 faces, nearly all of elements, were 0.31 eV off, and 0.11 eV too low on average. Works between other compounds, and the distance, are unchecked. About a fifth of the library was added after this comparison: most of its magnets, ordered alloys and semimetals, every crystal of over 24 atoms, and those with Pr, Nd or a noble gas.", "properties": {"work of separation": {"bar": "missed, with an error in a change of 1.18 J/m², against a bar of 0.45 and 1.44 for predicting no change", "least_change_taken_as_resolved": "1.45 J/m²"}, "contact potential": {"bar": "missed, with an error in a change of 0.41 eV, against a bar of 0.30 and 0.82 for predicting no change", "least_change_taken_as_resolved": "0.45 eV"}}}, "known_limit": "Where a line on other endings gives only their values, their warnings weren't printed. Such an ending may have a field, charge in its bands, next to no gap or rearranged atoms, as about half of those in a test of junctions did.", "warnings": ["Nothing tests whether the two crystals would react, or whether this interface could be grown. Other faces, endings or oxygen contents can give very different values."], "substrate": {"formula": "Ti4O5", "space_group": "I4/m", "lattice_lengths_A": [6.59, 6.59, 4.143], "face": "(001)", "cells_in_the_ending": 1, "outer_planes_before_relaxing": "Ti₄O₅, Ti₄O₅ at 2.1 Å", "bare_work_function_eV": 2.06}, "film": {"formula": "Ti3AlC", "space_group": "Pm-3m", "lattice_lengths_A": [4.163, 4.163, 4.163], "face": "(100)", "cells_in_the_ending": 1, "outer_planes_before_relaxing": "Ti₂C, TiAl at 2.1 Å", "bare_work_function_eV": 4.4}, "fit": "5 cells of Ti₃AlC(100) on 2 of Ti₄O₅(001), with [02-1] along [110], in 86.9 Å² and 183 atoms; the film is strained by +0.1% and +0.1% in the plane and +0.1% along its normal", "values": {"work_of_separation_J_per_m2": 3.91, "shortest_distance_across_A": 2.04, "contact_potential_eV": 2.34}, "standard_errors": {}, "definitions": {"work_of_separation_J_per_m2": "The energy to part the interface into two relaxed slabs, with the film still strained.", "shortest_distance_across_A": "The shortest distance between an atom of the substrate and one of the film.", "contact_potential_eV": "The film's work function less the substrate's, on the bare faces that join."}, "search": ["the learned potential PET-MAD, with D3's dispersion, relaxed 32 placings of 2 pairs of endings, and has a work of separation of 4.25 J/m² for this one", "Ti₄O₅ ends, before relaxing and in one cell of its face, in Ti₄O₅, Ti₄O₅ at 2.1 Å", "Ti₃AlC ends, before relaxing and in one cell of its face, in Ti₂C, TiAl at 2.1 Å"], "other_endings": ["in the same DFT with Ti₃AlC ending in TiAl, Ti₂C at 2.1 Å, which ranks 1.09 J/m² behind: contact potential +1.71 eV and work of separation 2.82 J/m²"], "bonding": "shortest distance across 2.04 Å (C–Ti, the film's atom first); contacts within 1.17 times their covalent radii and 0.7 Å of both atoms' shortest: C–Ti 4.6 per nm² at 2.04–2.05 Å, Ti–O 11.5 per nm² at 2.09–2.17 Å", "structure": {"cell_A": [[6.59, 6.59, 0.0], [-6.59, 6.59, 0.0], [0.0, 0.0, 36.0]], "symbols": "Ti Ti Ti Ti O O O O O Ti Ti Ti Ti O O O O O Ti Ti Ti Ti O O O O O Ti Ti Ti Ti O O O O O Ti Ti Ti Ti O O O O O Ti Ti Ti Ti O O O O O Ti Ti Ti Ti O O O O O Ti Ti Ti Ti O O O O O Ti Ti Ti Ti O O O O O Ti Ti Ti Ti O O O O O Ti Ti Ti Ti O O O O O Ti Ti Ti Ti O O O O O Ti Al Ti Ti C Ti Al Ti Ti C Ti Al Ti Ti C Ti Al Ti Ti C Ti Al Ti Ti C Ti Al Ti Ti C Ti Al Ti Ti C Ti Al Ti Ti C Ti Al Ti Ti C Ti Al Ti Ti C Ti Al Ti Ti C Ti Al Ti Ti C Ti Al Ti Ti C Ti Al Ti Ti C Ti Al Ti Ti C", "substrate_atoms": 108, "positions_from_the_learned_potential_A": [[-1.4, 10.6, 6.82], [1.37, 2.57, 6.82], [-2.5, 7.86, 6.85], [2.46, 5.3, 6.85], [3.28, 3.29, 6.58], [0.59, 4.48, 6.58], [-0.62, 8.69, 6.59], [4.5, 5.88, 6.58], [-4.53, 7.3, 6.58], [-4.7, 7.16, 8.66], [4.68, 6.03, 8.66], [0.77, 4.71, 8.66], [-0.79, 8.45, 8.67], [6.58, 6.58, 8.75], [-2.79, 7.95, 8.83], [2.76, 5.23, 8.84], [1.23, 2.61, 8.75], [-1.25, 10.57, 8.75], [-1.42, 10.54, 10.84], [1.41, 2.63, 10.84], [-2.56, 8.02, 10.83], [2.55, 5.15, 10.85], [-3.3, 9.88, 10.86], [0.58, 4.58, 10.79], [-0.59, 8.6, 10.79], [4.53, 5.95, 10.8], [-4.54, 7.23, 10.8], [-4.77, 7.33, 12.89], [4.77, 5.85, 12.88], [0.81, 4.76, 12.88], [-0.8, 8.42, 12.89], [0.0, 13.16, 12.84], [-2.81, 7.97, 12.83], [2.81, 5.21, 12.84], [1.27, 2.73, 12.85], [-1.26, 10.46, 12.85], [-1.44, 10.59, 14.86], [1.44, 2.58, 14.86], [-2.57, 7.96, 14.83], [2.58, 5.22, 14.84], [-3.29, 9.88, 14.92], [0.64, 4.53, 14.96], [-0.63, 8.65, 14.96], [4.55, 5.98, 14.95], [-4.54, 7.2, 14.95], [-4.63, 7.28, 17.13], [4.65, 5.9, 17.13], [0.7, 4.65, 17.13], [-0.7, 8.53, 17.13], [-6.58, 6.59, 16.98], [-2.63, 7.85, 16.95], [2.64, 5.33, 16.95], [1.29, 2.64, 16.96], [-1.28, 10.54, 16.96], [-1.4, 4.01, 6.82], [1.37, 9.17, 6.82], [4.1, 7.86, 6.85], [-4.13, 5.3, 6.85], [3.28, 9.88, 6.58], [0.59, 11.07, 6.58], [-0.62, 2.1, 6.59], [-2.09, 5.88, 6.58], [2.06, 7.3, 6.58], [1.89, 7.16, 8.66], [-1.91, 6.03, 8.66], [0.77, 11.3, 8.66], [-0.79, 1.86, 8.67], [-0.01, 6.58, 8.75], [3.8, 7.95, 8.83], [-3.83, 5.23, 8.84], [1.23, 9.2, 8.75], [-1.25, 3.98, 8.75], [-1.42, 3.95, 10.84], [1.41, 9.23, 10.84], [4.03, 8.02, 10.83], [-4.04, 5.15, 10.85], [3.29, 9.88, 10.86], [0.58, 11.17, 10.79], [-0.59, 2.01, 10.79], [-2.06, 5.95, 10.8], [2.05, 7.23, 10.8], [1.89, 7.11, 12.87], [-1.89, 6.07, 12.87], [0.73, 11.23, 12.86], [-0.7, 1.92, 12.87], [0.0, 6.59, 12.88], [3.92, 7.8, 12.86], [-3.91, 5.38, 12.87], [1.22, 9.15, 12.87], [-1.22, 4.02, 12.87], [-1.39, 3.87, 14.92], [1.4, 9.31, 14.92], [4.08, 8.04, 14.89], [-4.07, 5.13, 14.9], [-3.29, 3.29, 14.88], [0.53, 11.22, 14.91], [-0.53, 1.96, 14.92], [-2.07, 5.89, 14.91], [2.08, 7.29, 14.9], [1.95, 7.31, 16.97], [-1.94, 5.88, 16.98], [0.71, 11.23, 16.96], [-0.7, 1.95, 16.97], [0.01, 6.59, 16.94], [3.94, 7.87, 16.95], [-3.93, 5.31, 16.95], [1.27, 9.24, 16.96], [-1.26, 3.93, 16.96], [-4.61, 7.24, 29.42], [-1.97, 5.92, 29.34], [-2.63, 7.9, 27.4], [-3.95, 5.26, 27.4], [-4.61, 7.24, 27.41], [-4.61, 7.24, 25.33], [-1.97, 5.92, 25.33], [-2.63, 7.9, 23.28], [-3.94, 5.27, 23.29], [-4.61, 7.24, 23.26], [-4.59, 7.24, 21.2], [-1.97, 5.93, 21.17], [-2.62, 7.87, 19.05], [-3.92, 5.24, 19.03], [-4.6, 7.24, 19.14], [0.66, 4.6, 29.42], [-3.29, 9.88, 29.34], [2.64, 5.27, 27.4], [1.32, 2.62, 27.4], [0.66, 4.6, 27.41], [0.66, 4.61, 25.33], [-3.29, 9.88, 25.33], [2.64, 5.26, 23.28], [1.33, 2.63, 23.28], [0.66, 4.61, 23.26], [0.67, 4.6, 21.2], [-3.29, 9.88, 21.12], [2.63, 5.3, 19.05], [1.31, 2.62, 19.05], [0.66, 4.6, 19.14], [4.62, 5.92, 29.42], [0.66, 11.2, 29.34], [0.0, 13.17, 27.4], [-1.31, 10.53, 27.4], [4.62, 5.92, 27.41], [4.62, 5.93, 25.33], [0.67, 11.19, 25.33], [0.0, 13.17, 23.27], [-1.32, 10.54, 23.28], [4.62, 5.92, 23.26], [4.61, 5.93, 21.2], [0.66, 11.2, 21.16], [0.01, 13.18, 19.1], [-1.3, 10.56, 19.05], [4.6, 5.94, 19.14], [3.3, 9.88, 29.42], [-0.65, 1.97, 29.34], [-1.31, 3.95, 27.4], [3.96, 7.9, 27.4], [3.3, 9.87, 27.41], [3.3, 9.88, 25.33], [-0.65, 1.97, 25.33], [-1.31, 3.94, 23.28], [3.96, 7.9, 23.29], [3.3, 9.88, 23.28], [-3.29, 3.29, 21.24], [-0.65, 1.97, 21.16], [-1.34, 3.92, 19.04], [3.93, 7.93, 19.04], [-3.29, 3.29, 19.19], [-0.66, 8.56, 29.42], [1.98, 7.24, 29.34], [1.32, 9.22, 27.4], [0.0, 6.58, 27.4], [-0.65, 8.56, 27.41], [-0.66, 8.56, 25.33], [1.98, 7.24, 25.33], [1.32, 9.22, 23.28], [0.01, 6.58, 23.27], [-0.66, 8.56, 23.27], [-0.65, 8.57, 21.2], [1.98, 7.25, 21.17], [1.35, 9.25, 19.04], [0.01, 6.59, 19.1], [-0.65, 8.58, 19.14]], "relaxed_positions_A": [[-1.4, 10.6, 6.82], [1.37, 2.57, 6.82], [-2.5, 7.86, 6.85], [2.46, 5.3, 6.85], [3.28, 3.29, 6.58], [0.59, 4.48, 6.58], [-0.62, 8.69, 6.59], [4.5, 5.88, 6.58], [-4.53, 7.3, 6.58], [-4.7, 7.16, 8.66], [4.68, 6.03, 8.66], [0.77, 4.71, 8.66], [-0.79, 8.45, 8.67], [6.58, 6.58, 8.75], [-2.79, 7.95, 8.83], [2.76, 5.23, 8.84], [1.23, 2.61, 8.75], [-1.25, 10.57, 8.75], [-1.42, 10.54, 10.84], [1.41, 2.63, 10.84], [-2.56, 8.02, 10.83], [2.55, 5.15, 10.85], [-3.3, 9.88, 10.86], [0.58, 4.58, 10.79], [-0.59, 8.6, 10.79], [4.53, 5.95, 10.8], [-4.54, 7.23, 10.8], [-4.74, 7.28, 12.9], [4.74, 5.9, 12.9], [0.73, 4.73, 12.9], [-0.74, 8.45, 12.91], [0.0, 13.18, 12.89], [-2.73, 7.88, 12.85], [2.73, 5.29, 12.85], [1.25, 2.69, 12.86], [-1.26, 10.49, 12.86], [-1.43, 10.59, 14.89], [1.43, 2.57, 14.89], [-2.56, 7.99, 14.87], [2.56, 5.18, 14.87], [-3.3, 9.88, 14.89], [0.61, 4.52, 14.97], [-0.6, 8.65, 14.98], [4.51, 5.97, 14.97], [-4.52, 7.2, 14.97], [-4.66, 7.28, 17.15], [4.66, 5.89, 17.15], [0.69, 4.66, 17.16], [-0.69, 8.51, 17.16], [-6.59, 6.58, 16.97], [-2.65, 7.86, 16.96], [2.65, 5.31, 16.96], [1.28, 2.65, 16.96], [-1.28, 10.52, 16.96], [-1.4, 4.01, 6.82], [1.37, 9.17, 6.82], [4.1, 7.86, 6.85], [-4.13, 5.3, 6.85], [3.28, 9.88, 6.58], [0.59, 11.07, 6.58], [-0.62, 2.1, 6.59], [-2.09, 5.88, 6.58], [2.06, 7.3, 6.58], [1.89, 7.16, 8.66], [-1.91, 6.03, 8.66], [0.77, 11.3, 8.66], [-0.79, 1.86, 8.67], [-0.01, 6.58, 8.75], [3.8, 7.95, 8.83], [-3.83, 5.23, 8.84], [1.23, 9.2, 8.75], [-1.25, 3.98, 8.75], [-1.42, 3.95, 10.84], [1.41, 9.23, 10.84], [4.03, 8.02, 10.83], [-4.04, 5.15, 10.85], [3.29, 9.88, 10.86], [0.58, 11.17, 10.79], [-0.59, 2.01, 10.79], [-2.06, 5.95, 10.8], [2.05, 7.23, 10.8], [1.86, 7.24, 12.89], [-1.87, 5.92, 12.89], [0.73, 11.29, 12.86], [-0.74, 1.87, 12.87], [-0.01, 6.59, 12.89], [3.87, 7.85, 12.86], [-3.88, 5.32, 12.87], [1.24, 9.24, 12.88], [-1.25, 3.92, 12.88], [-1.42, 3.99, 14.92], [1.42, 9.19, 14.92], [4.02, 8.0, 14.9], [-4.01, 5.17, 14.91], [-3.29, 3.29, 14.93], [0.61, 11.13, 14.94], [-0.61, 2.04, 14.95], [-2.05, 5.96, 14.96], [2.05, 7.21, 14.96], [1.93, 7.27, 17.07], [-1.93, 5.9, 17.07], [0.69, 11.25, 17.06], [-0.69, 1.92, 17.07], [0.0, 6.59, 16.97], [3.94, 7.86, 16.96], [-3.94, 5.31, 16.96], [1.28, 9.24, 16.96], [-1.27, 3.93, 16.96], [-4.62, 7.24, 29.51], [-1.98, 5.93, 29.42], [-2.64, 7.9, 27.48], [-3.96, 5.26, 27.48], [-4.61, 7.24, 27.49], [-4.61, 7.25, 25.42], [-1.97, 5.92, 25.41], [-2.64, 7.91, 23.33], [-3.95, 5.27, 23.36], [-4.61, 7.25, 23.33], [-4.62, 7.22, 21.25], [-1.98, 5.93, 21.26], [-2.63, 7.89, 19.1], [-3.93, 5.24, 19.05], [-4.6, 7.24, 19.2], [0.66, 4.61, 29.51], [-3.3, 9.88, 29.42], [2.63, 5.27, 27.48], [1.32, 2.63, 27.48], [0.66, 4.6, 27.49], [0.66, 4.61, 25.42], [-3.29, 9.88, 25.41], [2.64, 5.26, 23.33], [1.32, 2.63, 23.33], [0.66, 4.61, 23.33], [0.63, 4.6, 21.25], [-3.29, 9.88, 21.2], [2.63, 5.28, 19.1], [1.3, 2.62, 19.1], [0.66, 4.59, 19.2], [4.61, 5.92, 29.51], [0.66, 11.2, 29.42], [-0.0, 13.18, 27.48], [-1.32, 10.54, 27.48], [4.61, 5.92, 27.49], [4.61, 5.93, 25.42], [0.66, 11.2, 25.41], [0.0, 13.18, 23.35], [-1.32, 10.54, 23.33], [4.62, 5.92, 23.33], [4.62, 5.95, 21.25], [0.66, 11.2, 21.26], [0.0, 13.17, 19.13], [-1.3, 10.55, 19.09], [4.6, 5.93, 19.2], [3.29, 9.88, 29.51], [-0.66, 1.97, 29.42], [-1.32, 3.95, 27.48], [3.95, 7.9, 27.48], [3.29, 9.88, 27.49], [3.29, 9.88, 25.42], [-0.66, 1.97, 25.41], [-1.32, 3.95, 23.36], [3.95, 7.9, 23.36], [3.3, 9.88, 23.35], [-3.3, 3.29, 21.3], [-0.66, 1.97, 21.26], [-1.34, 3.93, 19.05], [3.94, 7.93, 19.05], [-3.29, 3.29, 19.27], [-0.66, 8.56, 29.51], [1.98, 7.24, 29.42], [1.32, 9.22, 27.48], [-0.0, 6.58, 27.48], [-0.66, 8.56, 27.49], [-0.66, 8.56, 25.42], [1.98, 7.24, 25.41], [1.32, 9.22, 23.36], [0.0, 6.58, 23.34], [-0.66, 8.56, 23.33], [-0.63, 8.57, 21.25], [1.98, 7.24, 21.26], [1.34, 9.24, 19.05], [0.0, 6.59, 19.15], [-0.66, 8.58, 19.2]], "largest_force_eV_per_A": 0.072}, "run_times": ["structure search with the learned potential PET-MAD and D3 (183 atoms): 441 s on 16 vCPUs (AMD EPYC).", "r²SCAN+rVV10 relaxation of a slab in our DFT code, 5 runs (75 to 183 atoms): 30 to 978 s each on 16 vCPUs (AMD EPYC, Intel Xeon).", "r²SCAN+rVV10 single point of a slab in our DFT code, 5 runs (75 to 183 atoms): 25 to 338 s each on 16 vCPUs (AMD EPYC, Intel Xeon)."]}